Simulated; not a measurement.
{"formula": "C16H13FN2O2", "space_group": "P-1", "property": "effective masses", "method": {"name": "r²SCAN+rVV10 without spin–orbit coupling or phonons, as the bare bands' conductivity masses, averaged over each edge's carriers at 300 K", "program": "The DFT code and BoltzTraP2 26.3.1"}, "notes": ["A carrier's mass is the harmonic mean over directions.", "The distance to the next band is the least at one k-point, among the states within 0.1 eV of the edge.", "A density-of-states mass gives the effective density of states at 300 K, and can lie under the conductivity mass where a band isn't parabolic.", "Values are capped at 50 mₑ. A heavier mass is only rough, and the interpolation's noise can make it far too light.", "Coordinates of k are in the reciprocal axes of the conventional cell.", "The remaining notes are on the crystal's structure and ground state.", "In a crystal of molecules, the gap in r²SCAN+rVV10 was typically 35 to 45% narrower than by G₀W₀ in our tests."], "caution": "Some of these results are doubtful; see the notes after them.", "structure": {"cell": {"a": 8.599, "b": 8.771, "c": 9.615, "alpha": 71.21, "beta": 74.67, "gamma": 75.36}, "sites": [["C", "2i", 0.0119, 0.0471, 0.2211], ["C", "2i", 0.0266, 0.284, 0.9456], ["C", "2i", 0.0887, 0.6613, 0.5442], ["C", "2i", 0.0962, 0.691, 0.9328], ["C", "2i", 0.1049, 0.8094, 0.7948], ["C", "2i", 0.134, 0.0267, 0.0983], ["C", "2i", 0.1448, 0.1412, 0.9602], ["C", "2i", 0.2201, 0.6397, 0.612], ["C", "2i", 0.2391, 0.7801, 0.6616], ["C", "2i", 0.3202, 0.4888, 0.6419], ["C", "2i", 0.3146, 0.3252, 0.1677], ["C", "2i", 0.3444, 0.4577, 0.2236], ["C", "2i", 0.3549, 0.1562, 0.2745], ["C", "2i", 0.4062, 0.7435, 0.6982], ["C", "2i", 0.4752, 0.8798, 0.6954], ["C", "2i", 0.497, 0.5909, 0.7257], ["H", "2i", 0.0066, 0.9508, 0.3256], ["H", "2i", 0.0307, 0.3757, 0.8381], ["H", "2i", 0.1863, 0.5782, 0.9448], ["H", "2i", 0.187, 0.3492, 0.1561], ["H", "2i", 0.2067, 0.3496, 0.5789], ["H", "2i", 0.2401, 0.1166, 0.8668], ["H", "2i", 0.2302, 0.8931, 0.57], ["H", "2i", 0.2458, 0.4817, 0.3173], ["H", "2i", 0.2703, 0.1493, 0.3833], ["H", "2i", 0.344, 0.5752, 0.1373], ["H", "2i", 0.3425, 0.0584, 0.2337], ["H", "2i", 0.3867, 0.2477, 0.64], ["H", "2i", 0.3913, 0.3276, 0.0562], ["O", "2i", 0.3984, 0.0211, 0.6619], ["O", "2i", 0.4506, 0.4613, 0.7085], ["N", "2i", 0.0224, 0.3166, 0.512], ["N", "2i", 0.3079, 0.3552, 0.612], ["F", "2i", 0.2485, 0.8874, 0.115]], "relaxed_in": "r²SCAN+rVV10", "starting_structure": "a measured one from the Crystallography Open Database"}, "values": {"electron_mass_mₑ": 11, "electron_masses_by_direction_mₑ": {"at 22° from b": 6.6, "at 14° from [1−11]": 12, "at 17° from [10−1]": 24}, "electron_density_of_states_mass_mₑ": 8.2, "effective_density_of_conduction_states_at_300_K_per_cm3": 5.9e+20, "conduction_bottom_at": "near k = (0.34, 0.2, 0.26)", "distance_to_the_next_conduction_band_eV": 0.01, "hole_mass_mₑ": 6.3, "hole_masses_by_direction_mₑ": {"at 9° from a": 3.0, "at 6° from b": 7.1, "normal to the ab plane": "over 50"}, "hole_density_of_states_mass_mₑ": 6.6, "effective_density_of_valence_states_at_300_K_per_cm3": 4.3e+20, "valence_top_at": "zone-boundary point k = (0, 0.5, 0.5)", "distance_to_the_next_valence_band_eV": 0.14}, "ground_state": {"method": "r²SCAN+rVV10", "program": "dft", "energy_above_hull_meV_per_atom": 260, "magnetic_order": "none"}, "notes_on_the_results": {"notes": ["Holes, whose edge lies at the zone-boundary point k = (0, 0.5, 0.5): 3.01 mₑ at 9° from a, 7.06 at 6° from b and 430 normal to the ab plane, with a harmonic mean of 6.30. Their density-of-states mass, with all bands and valleys, is 6.60 mₑ. At the edge's own wavevector, the next band lies 0.32 eV lower. Among the states within 0.1 eV of the edge, that vertical distance falls to about 0.14 eV.", "HSE06 puts the valence top at zone-boundary point k = (0, 0.5, 0), so the holes' masses may differ from these.", "The remaining notes are on the crystal's structure and ground state.", "Its volume ends 7% smaller than in the measured structure from which it began. The calculation leaves out thermal and zero-point expansion."], "on_the_method": {"known_error": "We have no test on crystals of molecules or on bands as narrow as its electrons' and holes', whose masses depend strongly on the functional, and whose real carriers often hop as small polarons."}}, "run_times": {"this_property": ["r²SCAN+rVV10 single point with band energies, 6 runs (68 atoms, 18 k-points): from 11 s (bands at 1 k-point) to 3.0 min (bands at 294 k-points) on 16 vCPUs, summing to 6.4 min.", "BoltzTraP2, band interpolation and Boltzmann transport (68 atoms, 4 bands, 456 irreducible k-points): 5 s on 4 vCPUs (AMD EPYC).", "Together these used 1.7 vCPU-hours."]}}